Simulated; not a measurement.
{"material": "amorphous Hf₀.₈Ti₀.₂O₂ on 4H-SiC", "family": "amorphous insulators on GaN and silicon carbide", "design": {"channel": "4H-SiC", "host": "Hf", "guest": "Ti", "share": 0.2, "nitrogen": 0}, "what": "one cell of amorphous Hf₀.₈Ti₀.₂O₂", "formula": "Hf28Ti7O70", "method": "Quenched from the melt with the learned potential PET-MAD, which also gave the vibrations, and relaxed with its cell in r²SCAN (our DFT code). The gap with vibrations is from one snapshot, so its difference from the gap at rest is noisy. A gap is at Γ. It passes over one filled level for every 20 anions, and up to as many empty ones that are spread over fewer than ten atoms. The optical permittivity is from r²SCAN in VASP.", "check_against_measurements": {"summary": "Barriers for holes were compared with 18 photoemission values from three groups, mostly of simple oxides on GaN. A change of insulator within one group's values was 0.63 eV off, against 1.03 eV for predicting no change, but among the metal oxides alone it was hardly better than predicting no change. Barriers for electrons failed the same check (1.6 eV off, no better than no change), and oxynitrides, the interface's own dipole and the other properties are unchecked.", "properties": {"barrier for holes": {"bar": "missed, with an error in a change of 0.63 eV, where 0.5 was allowed and predicting no change gives 1.03", "least_change_taken_as_resolved": "0.65 eV"}}, "failed": {"barrier for electrons": "an error in a change of 1.63 eV, against a bar of 0.50 and 1.60 for predicting no change"}}, "known_limit": "Against 12 measured cases on GaN and SiC, ten of this method's conduction edges were within about 0.8 eV, as often high as low. MgO's was about 3 eV too low, and that of an oxide of Al and Ti 1.5 eV too high. So a change in the barrier for electrons between insulators was no better than predicting none.", "caveats": ["By our own rule, a cell is partly crystallised if its cations' strongest Bragg peak is over half a perfect crystal's. Glassy ones have 0.15 to 0.4 of it, and some lie between.", "The hybrid's gaps of these glasses can miss those of real films by about 2 eV either way. Silica's is 9.9 eV against a measured 8.9 (Afanas'ev and Stesmans, 2000), and MgO's barriers on GaN are 2.3 eV for holes and 0.1 for electrons, against a measured 1.2 and 2.8 (Supardan and colleagues, 2019)."], "quench_ps": 13.8, "partly_crystallised": false, "density_g_cm3": 7.787, "optical_permittivity_zz": 4.203, "gap_ev": {"r2scan": 3.97, "hse06": 5.242, "dielectric_dependent_pbe0": 5.894, "dielectric_dependent_pbe0_with_vibrations": 5.882}, "cations": {"Hf": {"anions_around": 6.429, "median_bond_angstrom": 2.102}, "Ti": {"anions_around": 5.286, "median_bond_angstrom": 1.91}}, "largest_force_left_ev_angstrom": 0.061, "structure_from_learned_potential": {"lattice_angstrom": [[11.133, 0.0, 0.0], [0.0, 11.133, 0.0], [0.0, 0.0, 11.133]], "sites_fractional": [["Hf", 0.9957, 0.2543, 0.7241], ["O", 0.3142, 0.4453, 0.3018], ["Hf", 0.2886, 0.6038, 0.3955], ["Ti", 0.1215, 0.011, 0.7851], ["Hf", 0.9524, 0.5637, 0.7637], ["O", 0.3668, 0.288, 0.007], ["O", 0.8936, 0.5291, 0.4316], ["Hf", 0.2361, 0.1646, 0.5075], ["Ti", 0.8877, 0.6975, 0.4805], ["O", 0.5455, 0.8673, 0.4365], ["Hf", 0.3541, 0.8835, 0.3798], ["O", 0.2048, 0.5169, 0.5414], ["O", 0.585, 0.1982, 0.4342], ["O", 0.9852, 0.9204, 0.1824], ["O", 0.4319, 0.5405, 0.5006], ["O", 0.1475, 0.6139, 0.2865], ["O", 0.0353, 0.5506, 0.1056], ["Hf", 0.486, 0.3725, 0.3847], ["O", 0.2409, 0.1575, 0.3225], ["O", 0.2441, 0.7612, 0.4806], ["O", 0.1186, 0.8806, 0.6828], ["Hf", 0.6751, 0.4816, 0.7809], ["O", 0.3661, 0.303, 0.5197], ["Hf", 0.5586, 0.6774, 0.4424], ["Hf", 0.2788, 0.8957, 0.0168], ["O", 0.0164, 0.6371, 0.5914], ["Ti", 0.7375, 0.4951, 0.3578], ["O", 0.4715, 0.1058, 0.043], ["O", 0.9017, 0.3595, 0.0508], ["O", 0.5007, 0.5038, 0.7347], ["O", 0.5773, 0.5255, 0.3108], ["O", 0.6695, 0.9785, 0.2273], ["O", 0.8409, 0.8374, 0.5739], ["O", 0.5799, 0.7061, 0.6165], ["Hf", 0.6286, 0.024, 0.4041], ["O", 0.0802, 0.4225, 0.828], ["O", 0.4708, 0.2772, 0.2404], ["Hf", 0.6637, 0.0467, 0.7627], ["Hf", 0.3505, 0.4386, 0.6489], ["O", 0.83, 0.51, 0.8963], ["O", 0.8036, 0.9661, 0.0439], ["O", 0.6329, 0.3661, 0.933], ["Hf", 0.9057, 0.8576, 0.9453], ["Hf", 0.2211, 0.6296, 0.9278], ["O", 0.8788, 0.7286, 0.8215], ["Hf", 0.1817, 0.7226, 0.6477], ["O", 0.1152, 0.1841, 0.852], ["O", 0.8019, 0.4978, 0.1973], ["Hf", 0.1686, 0.4473, 0.1929], ["O", 0.4147, 0.7164, 0.3296], ["O", 0.2919, 0.9725, 0.8567], ["O", 0.0651, 0.9336, 0.9231], ["O", 0.1732, 0.2845, 0.1127], ["Ti", 0.5276, 0.9875, 0.1393], ["Hf", 0.2032, 0.3231, 0.9236], ["O", 0.9834, 0.0651, 0.7045], ["O", 0.2362, 0.0932, 0.6739], ["O", 0.8129, 0.0277, 0.3804], ["O", 0.7831, 0.5897, 0.6736], ["O", 0.6287, 0.6664, 0.8433], ["Hf", 0.9008, 0.3042, 0.2236], ["O", 0.7916, 0.3246, 0.361], ["O", 0.3527, 0.8054, 0.6775], ["O", 0.3605, 0.011, 0.5109], ["Hf", 0.3398, 0.1919, 0.1609], ["Hf", 0.4978, 0.2393, 0.8983], ["O", 0.17, 0.7537, 0.0553], ["O", 0.0936, 0.671, 0.8136], ["O", 0.8997, 0.7186, 0.0713], ["O", 0.7049, 0.065, 0.5855], ["O", 0.7774, 0.187, 0.1303], ["Hf", 0.1142, 0.0325, 0.2625], ["O", 0.0768, 0.0427, 0.4502], ["Hf", 0.0438, 0.7415, 0.1963], ["Hf", 0.4644, 0.69, 0.7665], ["O", 0.9713, 0.1406, 0.2303], ["Hf", 0.9156, 0.0204, 0.5344], ["O", 0.1184, 0.2884, 0.5716], ["Hf", 0.7226, 0.2653, 0.5354], ["O", 0.892, 0.2023, 0.5607], ["O", 0.7323, 0.6698, 0.4061], ["O", 0.9656, 0.7605, 0.3612], ["Hf", 0.3838, 0.9826, 0.6968], ["O", 0.6598, 0.1421, 0.9171], ["O", 0.4473, 0.0225, 0.278], ["Ti", 0.8338, 0.0304, 0.1855], ["O", 0.2462, 0.4861, 0.0236], ["O", 0.9367, 0.4149, 0.6476], ["O", 0.339, 0.3283, 0.7917], ["O", 0.2054, 0.8737, 0.274], ["O", 0.8611, 0.2389, 0.8435], ["O", 0.5608, 0.8994, 0.7476], ["O", 0.6746, 0.3173, 0.6993], ["Hf", 0.7298, 0.7678, 0.7215], ["O", 0.231, 0.0427, 0.1113], ["O", 0.6441, 0.4249, 0.489], ["Hf", 0.0392, 0.4451, 0.5008], ["O", 0.3618, 0.7367, 0.9171], ["O", 0.7856, 0.9259, 0.8128], ["O", 0.2955, 0.5931, 0.7466], ["Ti", 0.8794, 0.5379, 0.0594], ["O", 0.0469, 0.3791, 0.3192], ["O", 0.49, 0.1236, 0.7559], ["Ti", 0.771, 0.2646, 0.9713], ["O", 0.4383, 0.8652, 0.0953]]}, "structure_after_r2scan": {"lattice_angstrom": [[11.31, -0.319, -0.139], [-0.319, 11.021, -0.089], [-0.139, -0.089, 11.051]], "sites_fractional": [["Hf", 0.9919, 0.2508, 0.7248], ["O", 0.3107, 0.4339, 0.2991], ["Hf", 0.2972, 0.594, 0.3953], ["Ti", 0.1276, 0.0116, 0.7739], ["Hf", 0.9586, 0.563, 0.7658], ["O", 0.3677, 0.2926, 0.0079], ["O", 0.8988, 0.5313, 0.4241], ["Hf", 0.2278, 0.1654, 0.5042], ["Ti", 0.899, 0.6976, 0.4747], ["O", 0.5386, 0.8705, 0.4435], ["Hf", 0.3481, 0.8781, 0.3676], ["O", 0.2075, 0.5173, 0.5438], ["O", 0.5782, 0.2031, 0.4445], ["O", 0.0044, 0.9078, 0.1442], ["O", 0.44, 0.5415, 0.5031], ["O", 0.1654, 0.6154, 0.2772], ["O", 0.0263, 0.5432, 0.1184], ["Hf", 0.4884, 0.3684, 0.3913], ["O", 0.2338, 0.1626, 0.3181], ["O", 0.2482, 0.754, 0.4719], ["O", 0.1369, 0.8782, 0.6733], ["Hf", 0.6754, 0.4892, 0.7869], ["O", 0.3624, 0.3048, 0.5203], ["Hf", 0.5647, 0.682, 0.4447], ["Hf", 0.2629, 0.9056, 0.0075], ["O", 0.0215, 0.6348, 0.5883], ["Ti", 0.7347, 0.4959, 0.3593], ["O", 0.4521, 0.0987, 0.0418], ["O", 0.8966, 0.3477, 0.0515], ["O", 0.5062, 0.5131, 0.7388], ["O", 0.5783, 0.5259, 0.3133], ["O", 0.6493, 0.9693, 0.2252], ["O", 0.8546, 0.8377, 0.5716], ["O", 0.5967, 0.7172, 0.6193], ["Hf", 0.6164, 0.0284, 0.4071], ["O", 0.076, 0.4156, 0.8285], ["O", 0.4774, 0.2797, 0.2402], ["Hf", 0.6669, 0.0441, 0.7719], ["Hf", 0.3559, 0.4429, 0.653], ["O", 0.8369, 0.5047, 0.8968], ["O", 0.803, 0.9652, 0.0475], ["O", 0.6343, 0.3629, 0.9333], ["Hf", 0.918, 0.863, 0.9634], ["Hf", 0.2379, 0.6321, 0.9223], ["O", 0.9002, 0.7336, 0.8285], ["Hf", 0.1942, 0.7185, 0.6421], ["O", 0.1134, 0.1814, 0.8486], ["O", 0.7946, 0.4825, 0.1969], ["Hf", 0.1653, 0.4434, 0.1907], ["O", 0.4186, 0.7121, 0.3301], ["O", 0.2963, 0.9807, 0.8501], ["O", 0.08, 0.9319, 0.9168], ["O", 0.1709, 0.2809, 0.1062], ["Ti", 0.5052, 0.9864, 0.1465], ["Hf", 0.2057, 0.3234, 0.9212], ["O", 0.9908, 0.0581, 0.6937], ["O", 0.2417, 0.1012, 0.6723], ["O", 0.7974, 0.03, 0.3787], ["O", 0.7918, 0.5881, 0.6783], ["O", 0.6451, 0.678, 0.8468], ["Hf", 0.8927, 0.3033, 0.2293], ["O", 0.7929, 0.3237, 0.3705], ["O", 0.3641, 0.8058, 0.6682], ["O", 0.346, 0.0078, 0.5032], ["Hf", 0.3355, 0.1996, 0.163], ["Hf", 0.4943, 0.2322, 0.9042], ["O", 0.1702, 0.7474, 0.0453], ["O", 0.1096, 0.6652, 0.807], ["O", 0.898, 0.7086, 0.0727], ["O", 0.692, 0.065, 0.5896], ["O", 0.756, 0.1896, 0.1386], ["Hf", 0.1041, 0.0332, 0.2516], ["O", 0.0672, 0.0449, 0.4408], ["Hf", 0.0554, 0.7361, 0.1938], ["Hf", 0.4801, 0.7106, 0.771], ["O", 0.9554, 0.1333, 0.227], ["Hf", 0.9129, 0.0192, 0.5256], ["O", 0.1125, 0.2857, 0.5715], ["Hf", 0.7243, 0.2677, 0.5421], ["O", 0.8862, 0.1969, 0.5652], ["O", 0.7379, 0.6703, 0.4107], ["O", 0.9719, 0.7648, 0.3536], ["Hf", 0.3819, 0.988, 0.6894], ["O", 0.6484, 0.1352, 0.9305], ["O", 0.4463, 0.0359, 0.2892], ["Ti", 0.8046, 0.0411, 0.1871], ["O", 0.2399, 0.4903, 0.0246], ["O", 0.9352, 0.4118, 0.6449], ["O", 0.3367, 0.3312, 0.7916], ["O", 0.1904, 0.8759, 0.2773], ["O", 0.8487, 0.216, 0.8365], ["O", 0.5514, 0.9034, 0.7672], ["O", 0.6812, 0.3288, 0.7018], ["Hf", 0.754, 0.7669, 0.7239], ["O", 0.225, 0.0469, 0.1105], ["O", 0.6487, 0.4271, 0.4904], ["Hf", 0.0376, 0.4441, 0.502], ["O", 0.3732, 0.7533, 0.9182], ["O", 0.7923, 0.9287, 0.816], ["O", 0.3086, 0.5982, 0.7473], ["Ti", 0.8749, 0.5357, 0.064], ["O", 0.0449, 0.376, 0.3197], ["O", 0.4951, 0.1294, 0.7516], ["Ti", 0.7681, 0.2624, 0.9656], ["O", 0.398, 0.8655, 0.1303]]}, "run_times": ["r²SCAN and HSE06 on the channel's crystal in our DFT code (8 atoms): 8 s on 16 vCPUs (Intel Xeon).", "melt, quench and vibrations of the glass with PET-MAD, 6 runs (105 atoms): 1,038 to 2,885 s each on 4 vCPUs (AMD EPYC, Intel Xeon).", "r²SCAN relaxation of the glass in our DFT code, 6 runs (105 atoms): 262 to 854 s each on 16 vCPUs (AMD EPYC, Intel Xeon).", "levels of the glass in our DFT code, once with HSE06 and twice with dielectric-dependent PBE0, 6 runs (105 atoms): 416 to 771 s each on 16 vCPUs (AMD EPYC, Intel Xeon).", "melt and quench of the insulator on the channel with PET-MAD, 10 runs (270 atoms): 1,219 to 1,654 s each on 16 vCPUs (AMD EPYC).", "r²SCAN relaxation of the stack in our DFT code, 10 runs (366 atoms): 202 to 742 s each on 16 vCPUs (AMD EPYC, Intel Xeon)."]}